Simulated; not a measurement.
{"material": "amorphous SiO₂/largely crystalline HfO₂ with an oxide layer of Al, at 3.6×10¹⁴ cations/cm²", "family": "thinner and thicker dipole layers between amorphous silica and largely crystalline hafnia", "design": {"dopant": "Al", "codopant": null, "share": 50, "cations": 4}, "added_cations_1e14_per_cm2": {"Al": 3.63}, "method": "Learned potentials made this structure. NEP89 quenched the two films, and PET-MAD relaxed them, and then, with every mass set to 25 u, melted the middle of the stack at 5000 K, held it at 3200 K for 4.5 ps, cooled it to 1400 K in 9 ps and then to 100 K, and relaxed it. r²SCAN at 500 eV (PAW, Γ point, dipole correction) then relaxed it for up to 12 steps, towards 0.12 eV/Å. Atoms tagged 0 stayed where the potentials put them, and those tagged 2 moved as one body. The undoped stacks' and crystalline oxides' values were calculated beforehand in the DFT code, with the same PAW files. A threshold shift is the vacuum step of a blank, which is the same stack with a layer of HfO₂, less this stack's. The blank's layer has as many cations as this one. What HSE06 adds to the blank is taken from a blank with eight. No cell was tested for whether bonds still join the silica to the hafnia.", "check_against_measurements": "At this dose the method failed its check. With La, Al and Y, mean shifts from the blank were 0.165 V off, where predicting no shift gives 0.166, though the three came out in the measured order. From the stack with no layer, which wasn't the check's zero, they were 0.05 V off. The measured values were interpolated or scaled from other doses, and the other elements and quantities are unchecked at this one. Measured with Al alone, in other stacks: +40 mV for each 10¹⁴/cm² (Suarez-Segovia et al., IEEE Electron Device Letters), and +0.12 V for 0.56 nm of its oxide (Zheng et al., IEEE Transactions on Electron Devices, 2022).", "limits": "There is no silicon channel, gate metal or fixed charge, and the layer was put at the interface by hand. The potentials have no explicit long-range electrostatics. PET-MAD's energies favour large dipoles more than r²SCAN's do, so it probably exaggerates differences between layers. The slab's free faces can set its gap. The melt's height is fixed by an assumed volume for each oxide, which the added thickness mostly repeats.", "note": "This is one small glass. Its step scatters from glass to glass by 0.6 to 1.2 V, depending on the layer, so only the mean of many is a prediction. A state's shares are as the DFT code divides it among the atoms, and another division would give other shares.", "zero_of_the_shifts": "The blank only adds HfO₂ to HfO₂, which should shift nothing, yet its vacuum step lies 0.21 ± 0.05 V from that of the stack with no layer, for an unknown cause. So the zero of these shifts is unsure by about that much, and those from the blank were mostly more negative than the measured ones.", "threshold_shift_of_all_cells_V": {"mean": 0.254, "standard_error": 0.081, "cells": 128, "mean_from_the_stack_with_no_layer": 0.468}, "r2SCAN": {"vacuum_step_hafnia_less_silica_eV": -1.49, "slab_gap_eV": 3.845, "highest_filled_state_shares": {"O": 0.94, "Si": 0.0, "Hf": 0.06, "Al": 0.0}, "lowest_empty_state_shares": {"O": 0.45, "Si": 0.0, "Hf": 0.54, "Al": 0.0}, "threshold_shift_V": 0.062, "largest_force_left_eV_per_angstrom": 0.196, "dopants": {"Al": {"effective_coordination_number": 4.08, "oxygen_bond_angstrom": 1.766, "share_of_its_oxygens_on_Si": 0.38, "share_of_its_oxygens_on_Hf": 0.62}}, "Si_O_Si_bridges": 42, "oxygens_on_one_Si": 12, "O_O_bonds": 0}, "structure_from_the_learned_potentials": {"cell_angstrom": [10.5, 10.5, 28.0], "elements": "O O O O O Si Si O O O O O O O Si O O Si O O O Si Si Si Si O O Si O O O Si O Si O O O O O O O Si O O O Si O Si O O Si Si O O Si O Si O O Si Si O O O Si O Si O O Si O Si O O O O Hf Hf O Hf Hf O O O O O O O O Hf O O Hf Hf O Hf O Hf Hf O O O Hf O Hf Hf O Hf O Hf O O O O Hf O Hf Hf O Hf O Hf O Hf O O O O O O O O O O O O O O O Hf Hf Hf O O O Al Al Al O O Al O O O", "tags": "0001000011000001111000010111010011111001001001101011111011010011100111102112122122111112222121222111112112221121221212221112111222121122212121121111111111", "positions_angstrom": [[8.595, 2.858, 5.453], [7.49, 2.323, 7.763], [4.572, 2.184, 8.047], [4.005, 8.168, 13.062], [8.938, 7.068, 8.704], [7.246, 3.088, 6.354], [4.482, 1.883, 6.458], [7.182, 4.684, 6.636], [7.987, 2.805, 11.934], [2.911, 1.193, 9.534], [0.291, 10.341, 8.117], [3.583, 8.041, 6.001], [9.866, 8.601, 6.411], [5.073, 6.066, 6.565], [10.054, 2.414, 6.055], [9.872, 4.461, 11.666], [2.12, 7.518, 18.325], [3.901, 2.545, 9.502], [3.672, 3.646, 12.567], [5.875, 2.416, 5.774], [7.478, 7.368, 6.603], [3.532, 6.531, 6.605], [8.811, 2.454, 8.685], [4.915, 8.44, 11.717], [6.568, 6.095, 7.14], [8.659, 3.787, 9.539], [1.869, 9.792, 10.864], [4.199, 2.175, 12.321], [2.935, 6.519, 8.126], [3.453, 4.16, 9.767], [10.207, 0.818, 5.717], [3.209, 9.513, 6.588], [3.734, 5.94, 14.406], [9.119, 7.699, 10.248], [8.33, 0.004, 12.888], [0.402, 1.107, 12.27], [9.046, 1.156, 9.634], [2.65, 5.409, 5.791], [6.499, 6.269, 8.76], [4.843, 2.21, 10.806], [4.184, 0.282, 6.213], [2.167, 3.931, 6.332], [1.163, 5.694, 10.003], [8.343, 9.506, 8.23], [10.048, 2.59, 7.665], [6.568, 6.469, 10.358], [5.216, 1.75, 13.495], [9.527, 10.202, 9.127], [7.177, 5.176, 11.127], [0.786, 3.398, 5.629], [4.426, 7.417, 14.461], [1.705, 0.143, 12.289], [9.753, 9.184, 10.326], [4.34, 9.44, 10.57], [0.436, 5.665, 11.471], [2.064, 4.099, 7.967], [3.051, 10.066, 9.728], [1.628, 9.749, 13.681], [1.741, 9.798, 5.993], [8.383, 4.102, 11.094], [8.673, 8.107, 7.435], [3.147, 9.31, 8.191], [9.994, 6.96, 11.363], [6.285, 9.016, 12.346], [7.256, 9.522, 13.508], [3.262, 2.797, 5.928], [2.335, 5.307, 9.037], [5.172, 6.978, 11.014], [6.319, 10.162, 14.662], [5.992, 1.246, 14.812], [7.589, 7.675, 10.699], [0.245, 10.005, 6.527], [3.893, 2.72, 22.48], [9.812, 3.09, 14.377], [3.032, 1.056, 12.413], [1.452, 2.719, 22.541], [8.508, 0.467, 18.482], [2.601, 4.468, 22.115], [9.101, 7.968, 20.527], [7.818, 7.354, 18.778], [0.012, 6.218, 21.017], [9.142, 9.723, 22.477], [3.973, 5.774, 17.153], [9.759, 6.335, 18.801], [8.169, 5.548, 14.33], [4.788, 9.7, 18.72], [10.361, 10.059, 18.871], [9.141, 2.723, 22.479], [6.7, 2.72, 22.534], [2.6, 0.968, 22.114], [6.381, 0.971, 20.716], [6.264, 4.258, 16.219], [7.847, 4.47, 22.108], [0.611, 3.377, 15.863], [1.451, 9.717, 22.54], [0.014, 2.72, 21.011], [9.104, 0.977, 20.523], [9.195, 1.722, 13.009], [1.208, 0.911, 18.069], [8.127, 7.519, 16.712], [10.46, 2.577, 18.844], [0.071, 8.629, 16.324], [2.6, 7.967, 22.117], [8.66, 0.127, 16.568], [8.888, 3.915, 18.529], [5.262, 6.221, 21.007], [6.376, 4.471, 20.717], [7.848, 7.969, 22.109], [5.528, 6.724, 18.82], [4.437, 1.139, 18.043], [3.853, 0.971, 20.529], [5.963, 7.237, 14.691], [6.7, 6.221, 22.532], [3.894, 9.723, 22.486], [0.609, 6.836, 17.377], [3.852, 7.974, 20.53], [4.001, 7.921, 18.072], [7.85, 0.971, 22.106], [1.129, 0.969, 20.725], [0.016, 9.718, 21.01], [9.357, 4.217, 16.617], [5.502, 4.687, 17.944], [2.769, 2.071, 18.151], [5.263, 2.72, 21.008], [7.409, 5.312, 18.403], [1.307, 4.974, 17.07], [7.789, 2.357, 18.316], [1.127, 4.471, 20.729], [1.453, 6.218, 22.547], [3.896, 6.221, 22.483], [7.512, 9.305, 18.723], [6.701, 9.721, 22.535], [3.872, 8.272, 15.783], [2.493, 10.058, 17.151], [9.098, 4.476, 20.524], [3.849, 4.474, 20.527], [9.142, 6.22, 22.488], [5.228, 2.844, 18.819], [1.129, 7.965, 20.728], [1.907, 9.027, 15.49], [5.262, 9.721, 21.011], [7.932, 3.882, 15.237], [5.202, 1.38, 16.223], [6.378, 7.971, 20.718], [1.532, 5.655, 12.6], [8.902, 9.041, 16.021], [2.793, 4.803, 13.383], [2.714, 5.512, 15.94], [1.686, 6.972, 15.586], [2.216, 4.078, 14.909], [7.58, 6.97, 15.04], [8.265, 8.502, 14.389], [7.433, 2.023, 14.647], [0.704, 1.497, 16.288]]}, "structure_after_r2SCAN": {"cell_angstrom": [10.5, 10.5, 28.0], "elements": "O O O O O Si Si O O O O O O O Si O O Si O O O Si Si Si Si O O Si O O O Si O Si O O O O O O O Si O O O Si O Si O O Si Si O O Si O Si O O Si Si O O O Si O Si O O Si O Si O O O O Hf Hf O Hf Hf O O O O O O O O Hf O O Hf Hf O Hf O Hf Hf O O O Hf O Hf Hf O Hf O Hf O O O O Hf O Hf Hf O Hf O Hf O Hf O O O O O O O O O O O O O O O Hf Hf Hf O O O Al Al Al O O Al O O O", "tags": "0001000011000001111000010111010011111001001001101011111011010011100111102112122122111112222121222111112112221121221212221112111222121122212121121111111111", "positions_angstrom": [[8.595, 2.858, 5.453], [7.49, 2.323, 7.763], [4.572, 2.184, 8.047], [3.929, 8.174, 13.086], [8.938, 7.068, 8.704], [7.246, 3.088, 6.354], [4.482, 1.883, 6.458], [7.182, 4.684, 6.636], [7.739, 2.846, 11.721], [2.847, 1.225, 9.427], [0.291, 10.341, 8.117], [3.583, 8.041, 6.001], [9.866, 8.601, 6.411], [5.073, 6.066, 6.565], [10.054, 2.414, 6.055], [9.78, 4.428, 11.611], [1.66, 7.692, 18.065], [3.85, 2.556, 9.47], [3.973, 3.714, 12.778], [5.875, 2.416, 5.774], [7.478, 7.368, 6.603], [3.532, 6.531, 6.605], [8.811, 2.454, 8.685], [4.797, 8.472, 11.718], [6.568, 6.095, 7.14], [8.633, 3.843, 9.454], [1.776, 9.892, 10.777], [4.068, 2.208, 12.275], [2.935, 6.519, 8.126], [3.414, 4.174, 9.8], [10.207, 0.818, 5.717], [3.209, 9.513, 6.588], [3.538, 6.002, 14.408], [9.094, 7.707, 10.242], [8.099, 0.11, 12.902], [0.119, 1.104, 12.052], [9.033, 1.159, 9.635], [2.65, 5.409, 5.791], [6.499, 6.269, 8.76], [4.757, 2.212, 10.789], [4.184, 0.282, 6.213], [2.167, 3.931, 6.332], [1.068, 5.671, 9.892], [8.343, 9.506, 8.23], [10.048, 2.59, 7.665], [6.521, 6.558, 10.339], [4.792, 1.27, 13.371], [9.527, 10.202, 9.127], [7.136, 5.273, 11.1], [0.786, 3.398, 5.629], [4.288, 7.44, 14.517], [1.527, 0.323, 12.126], [9.748, 9.182, 10.327], [4.227, 9.506, 10.609], [0.382, 5.605, 11.377], [2.064, 4.099, 7.967], [2.991, 10.113, 9.679], [1.602, 9.967, 13.524], [1.741, 9.798, 5.993], [8.283, 4.157, 10.99], [8.673, 8.107, 7.435], [3.147, 9.31, 8.191], [9.952, 6.92, 11.342], [6.172, 9.022, 12.338], [7.065, 9.593, 13.51], [3.262, 2.797, 5.928], [2.335, 5.307, 9.037], [5.103, 7.044, 10.968], [6.158, 10.122, 14.741], [5.602, 1.162, 14.769], [7.551, 7.76, 10.667], [0.245, 10.005, 6.527], [3.457, 2.683, 22.311], [9.396, 3.176, 14.146], [2.598, 1.536, 12.157], [1.016, 2.682, 22.372], [8.018, 0.474, 18.378], [2.165, 4.432, 21.946], [8.665, 7.931, 20.357], [7.575, 7.327, 18.609], [-0.423, 6.181, 20.847], [8.706, 9.687, 22.308], [3.478, 5.723, 17.086], [9.474, 6.35, 18.663], [7.917, 5.61, 14.184], [4.365, 9.676, 18.612], [9.901, 10.028, 18.708], [8.705, 2.686, 22.31], [6.264, 2.684, 22.365], [2.164, 0.931, 21.945], [5.945, 0.934, 20.546], [5.862, 4.314, 16.09], [7.411, 4.433, 21.939], [0.2, 3.517, 15.586], [1.016, 9.68, 22.37], [-0.422, 2.683, 20.841], [8.668, 0.94, 20.354], [8.973, 1.797, 12.783], [0.674, 0.93, 17.781], [8.263, 7.548, 16.578], [9.95, 2.513, 18.666], [-0.074, 8.989, 16.112], [2.164, 7.93, 21.947], [8.402, 0.297, 16.478], [8.429, 3.876, 18.356], [4.827, 6.184, 20.837], [5.941, 4.434, 20.548], [7.412, 7.933, 21.939], [5.039, 6.616, 18.733], [3.83, 1.075, 17.916], [3.417, 0.934, 20.36], [5.805, 7.274, 14.901], [6.265, 6.184, 22.363], [3.458, 9.686, 22.317], [0.13, 7.041, 17.101], [3.416, 7.938, 20.36], [3.594, 7.872, 18.047], [7.414, 0.934, 21.937], [0.693, 0.933, 20.556], [-0.42, 9.681, 20.841], [8.875, 4.104, 16.443], [5.051, 4.664, 17.815], [2.175, 2.042, 18.213], [4.827, 2.683, 20.838], [7.021, 5.38, 18.224], [0.764, 5.159, 16.769], [7.272, 2.364, 18.253], [0.691, 4.434, 20.56], [1.018, 6.181, 22.378], [3.46, 6.184, 22.314], [7.097, 9.235, 18.423], [6.266, 9.684, 22.365], [3.634, 8.296, 15.782], [2.242, 10.295, 16.937], [8.662, 4.439, 20.355], [3.414, 4.438, 20.357], [8.706, 6.183, 22.319], [4.704, 2.815, 18.633], [0.693, 7.928, 20.558], [1.767, 9.159, 15.31], [4.826, 9.684, 20.842], [7.465, 3.931, 15.035], [4.739, 1.334, 16.119], [5.943, 7.935, 20.548], [1.565, 5.526, 12.41], [8.734, 9.235, 15.893], [2.795, 4.78, 13.339], [2.288, 5.627, 15.791], [1.352, 7.127, 15.362], [1.925, 4.152, 14.759], [7.474, 7.035, 14.961], [8.108, 8.57, 14.315], [6.91, 2.102, 14.512], [0.393, 1.67, 16.004]]}, "run_times": ["melt and quench of 2 cells with the learned potential PET-MAD, 64 runs (154 atoms): 1,910 to 7,190 s each on 4 vCPUs (AMD EPYC, Intel Xeon).", "r²SCAN relaxation, 128 runs (154 atoms): 103 to 840 s each on 16 vCPUs (AMD EPYC, Intel Xeon).", "HSE06 single point, 4 runs (154 atoms): 361 to 595 s each on 16 vCPUs (AMD EPYC)."]}